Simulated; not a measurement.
{"formula": "ZnCoPdO4", "space_group": "Imma", "property": "magnetic ground state among collinear orders", "method": {"name": "r²SCAN+U (U = 2.3 eV on Co)", "program": "dft", "known_error": "On oxides and halides with a U in our tests, it told rightly whether a magnet has a net moment or is an antiferromagnet in 158 of 184, missed measured ordered moments by 0.3 μB on average, and gave an order to 10 of 11 that really have none. Its competing phases and elements may have used one too. Put on one zero, their energies agreed within 0.13 meV per atom in nine of ten, but about one magnetic run in fifty ended in another state."}, "notes": ["The moments are spins alone, and a site's is that within a sphere whose radius is about 0.4 of its atom's shortest bond.", "A label such as O1 counts that element's sites, in the structure's order.", "In our tests on oxides, the gap in r²SCAN with a U missed measured ones by 0.5 eV on average, and was about as often too wide as too narrow."], "caution": "Some of these results are doubtful; see the notes after them.", "structure": {"cell": {"a": 5.86, "b": 6.039, "c": 8.673}, "sites": [["Zn", "4e", 0, 0.25, 0.6458], ["Co", "4c", 0.25, 0.25, 0.25], ["Pd", "4a", 0, 0, 0], ["O", "8h", 0, 0.0177, 0.2311], ["O", "8i", 0.2296, 0.25, 0.0001]], "relaxed_in": "r²SCAN+U (U = 2.3 eV on Co)", "starting_structure": "a calculated one from the Alexandria database"}, "values": {"magnetic_order": "antiferromagnetic", "kind_of_order_is_decided_in_this_method": true, "net_moment_μB_per_formula_unit": 0.0, "site_moments_μB": {"Co": [2.59, -2.59], "O1": [0.09, -0.09, 0.0], "O2": [0.04, -0.04]}, "list_of_orders": [{"order": "the ground state's order (spins opposed in half of the Co–Co pairs at 2.93 Å and half at 5.28 Å)", "energy_meV_per_magnetic_atom": -4.6}, {"order": "spins opposed in none of the Co–Co pairs at 2.93 Å and all at 5.28 Å", "energy_meV_per_magnetic_atom": -3.6}, {"order": "spins opposed in none of the Co–Co pairs at 2.93 Å and half at 5.28 Å", "energy_meV_per_magnetic_atom": -3.3}, {"order": "spins opposed in all of the Co–Co pairs at 2.93 Å and none at 5.28 Å", "energy_meV_per_magnetic_atom": -1.5}, {"order": "parallel spins", "energy_meV_per_magnetic_atom": 0}]}, "ground_state": {"method": "r²SCAN+U", "program": "dft", "energy_above_hull_meV_per_atom": 53}, "notes_on_the_results": {"notes": ["By their coarse meshes of k-points, the list's energies can be several meV off.", "Spins are opposed in half of the Co–Co pairs at 2.93 Å. The spins form (110) layers 2.1 Å apart, two up and two down.", "This is the lowest state found from 13 collinear starts. The list's distances and energies, per Co, are from rougher runs with fewer k-points, on the structure relaxed from parallel spins. With the full k-points, and relaxed only where that promised a gain, this state lies 4.8 meV per Co below parallel spins. Relaxing this order promised next to no gain, so its structure is the one to which the parallel start relaxed. The list leaves out further states, from −1.0 up.", "The electrons with a U may settle in several states, and this is the lowest that a search found in this cell."]}}